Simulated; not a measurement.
{"formula": "In3O2F5", "space_group": "Pnma", "property": "electric field gradients and quadrupole couplings", "method": {"name": "r²SCAN", "program": "dft", "known_error": "In our tests on 74 crystals, 83 quadrupole couplings of various elements lay typically 10% from the measured ones, and within 25% four times in five, though small ones can be far off."}, "notes": ["The gradients are for atoms at rest. Vzz is the tensor's principal value of largest size. A coupling is the size of eQVzz/h, for the isotope's tabulated quadrupole moment Q (Stone, IAEA, INDC(NDS)-0833, 2021). A site's number counts its element's sites in the structure's order.", "Spin–orbit coupling is left out, which can move the gradients at and beside In. In our tests it moved some heavy elements' by next to nothing, and Bi's in Bi₂Se₃ by over half.", "The remaining notes are on the crystal's structure and ground state.", "The gap of an oxide of Zn, Cd, In or tetravalent Sn in r²SCAN is often half the real one."], "caution": "Some of these results are doubtful; see the notes after them.", "structure": {"cell": {"a": 5.444, "b": 16.802, "c": 5.109}, "sites": [["In", "4c", 0.2317, 0.25, 0.0481], ["In", "8d", 0.1665, 0.0961, 0.4598], ["O", "8d", 0.0443, 0.6682, 0.7979], ["F", "4c", 0.0937, 0.25, 0.6574], ["F", "8d", 0.1238, 0.5132, 0.7107], ["F", "8d", 0.1657, 0.6214, 0.3194]], "relaxed_in": "r²SCAN", "starting_structure": "a guess, made by putting other elements into another crystal's structure, and relaxing or resizing it with learned potentials"}, "values": {"sites": {"In1": {"Vzz_1e21_V_per_m2": -4.85, "asymmetry": 0.97, "isotope": "115In", "quadrupole_coupling_size_MHz": 90.6, "highest_NQR_line_MHz": 13.9}, "In2": {"Vzz_1e21_V_per_m2": 10.3, "asymmetry": 0.22, "Vzz_axis": "at 57° to its shortest bond (to F)", "isotope": "115In", "quadrupole_coupling_size_MHz": 193, "highest_NQR_line_MHz": 32.0}, "O": {"Vzz_1e21_V_per_m2": -2.32, "asymmetry": 0.85, "isotope": "17O", "quadrupole_coupling_size_MHz": 1.43, "highest_NQR_line_MHz": 0.389}, "F1": {"Vzz_1e21_V_per_m2": 9.11, "asymmetry": 0.22}, "F2": {"Vzz_1e21_V_per_m2": -7.39, "asymmetry": 0.89}, "F3": {"Vzz_1e21_V_per_m2": 9.12, "asymmetry": 0.82}}}, "ground_state": {"method": "r²SCAN", "program": "dft", "energy_above_hull_meV_per_atom": 9, "magnetic_order": "none"}, "notes_on_the_results": {"notes": ["By Löwdin's projections, In1's p orbital along the axis of Vzz holds 0.37 electrons, and the two across it 0.35 each on average; In2's p orbital along the axis of Vzz holds 0.32 electrons, and the two across it 0.35 each on average. These counts move charge from anions to cations, so they compare only between sites with like neighbours, and to about 0.03 electron. In our tests an imbalance of under 0.2 electron followed the gradient poorly.", "Where the asymmetry is near 1, Vzz's sign and axis say little."]}, "run_times": {"this_property": ["r²SCAN single point with electric field gradients (40 atoms, 100 k-points): 14 s on 16 vCPUs (AMD EPYC).", "r²SCAN single point (40 atoms, 100 k-points): 23 s on 16 vCPUs (AMD EPYC).", "Together these used 9.9 vCPU-minutes."]}}